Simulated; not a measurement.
{"formula": "LiCrSi2O6", "space_group": "C2/c", "property": "phonon spectrum", "method": {"name": "harmonic phonons by finite displacements in r²SCAN+U", "program": "Our DFT code for the forces and phonopy 4.13 for the interpolation, with our own scripts for the force constants and sums", "known_error": "In our tests of r²SCAN, 11 of 136 crystals with a measured structure had an imaginary mode, and in 7 crystals whose lowest mode was at 20i to 73i cm⁻¹, VASP's lay within 9 cm⁻¹ of it."}, "notes": ["The force constants are from frozen waves at 6 distinct wavevectors, on a superlattice that is at least 10 Å across.", "The LO–TO splitting is from Born charges and ε∞ found by perturbation theory in our DFT code with PBEsol+U, on the crystal as relaxed in PBEsol+U, with a U of 2.8 eV on Cr, so the longitudinal modes and the highest frequency are less sure than the rest.", "The optical frequencies at Γ are without the shift of the longitudinal modes.", "The zone's boundary is listed only where a wave doubles the cell.", "The dispersion's lines are in the reciprocal axes of the conventional cell, and run from Γ up to the wave that doubles the primitive cell. A point with * is interpolated, which is least sure for the lowest branches, and can make a real mode imaginary. At ζ = 0 the longitudinal modes have their shift for that direction.", "A negative frequency is an imaginary one.", "Wavevectors q are in the reciprocal axes of the conventional cell.", "The remaining notes are on the crystal's structure and ground state.", "In our tests on oxides, the gap in r²SCAN with a U missed measured ones by 0.5 eV on average, and was about as often too wide as too narrow.", "r²SCAN+U can choose the wrong magnetic order, or give one to a crystal that really has none."], "caution": "Some of these results are doubtful; see the notes after them.", "values": {"has_imaginary_modes": true, "most_imaginary_frequency_cm-1": -54, "most_imaginary_at": "q = (1, 0, 0)", "highest_frequency_cm-1": 1187, "optical_frequencies_at_gamma_cm-1": [80, 90, 156, 186, 190, 192, 225, 234, 240, 256, 262, 270, 285, 286, 288, 295, 309, 310, 315, 324, 333, 334, 349, 373, 382, 391, 401, 403, 413, 416, 417, 479, 490, 497, 497, 517, 532, 557, 562, 573, 573, 640, 684, 782, 786, 851, 857, 863, 928, 998, 1017, 1020, 1032, 1050, 1058, 1102, 1110], "highest_longitudinal_frequency_at_gamma_cm-1": 1187, "frequencies_at_zone_boundary_cm-1": {"q = (1, 0, 0)": [-54, 68, 112, 140, 147, 162, 176, 195, 215, 224, 238, 255, 258, 265, 279, 279, 289, 296, 304, 318, 318, 322, 329, 339, 344, 354, 359, 383, 400, 408, 410, 420, 435, 448, 458, 464, 484, 508, 510, 526, 541, 542, 559, 603, 671, 685, 774, 793, 849, 855, 885, 978, 992, 1014, 1019, 1045, 1049, 1102, 1124, 1145], "q = (1/2, 1/2, 0)": [62, 82, 107, 115, 132, 140, 154, 191, 204, 219, 220, 251, 254, 260, 277, 282, 284, 296, 304, 318, 324, 325, 333, 335, 346, 350, 382, 383, 386, 398, 401, 402, 430, 445, 461, 478, 502, 503, 531, 534, 541, 558, 566, 589, 651, 692, 780, 788, 850, 855, 916, 923, 997, 1009, 1036, 1045, 1063, 1080, 1111, 1162], "q = (1/2, 1/2, 1/2)": [81, 91, 130, 154, 175, 186, 214, 224, 234, 234, 239, 252, 264, 275, 275, 278, 292, 293, 300, 302, 312, 313, 316, 326, 337, 349, 360, 371, 388, 401, 406, 417, 432, 440, 470, 477, 489, 494, 515, 529, 559, 565, 585, 598, 692, 697, 723, 724, 862, 865, 898, 898, 999, 1007, 1035, 1046, 1102, 1109, 1125, 1128], "q = (1, 0, 1/2)": [111, 111, 140, 140, 201, 201, 219, 219, 227, 227, 255, 255, 263, 263, 277, 277, 294, 294, 298, 298, 314, 314, 322, 322, 350, 350, 369, 369, 390, 390, 419, 419, 447, 447, 468, 468, 490, 490, 515, 515, 564, 564, 588, 588, 677, 677, 731, 731, 874, 874, 889, 889, 1002, 1002, 1061, 1061, 1106, 1106, 1118, 1118], "q = (0, 0, 1/2)": [124, 124, 153, 153, 168, 168, 177, 177, 212, 212, 243, 243, 264, 264, 275, 275, 295, 295, 296, 296, 322, 322, 330, 330, 343, 343, 357, 357, 385, 385, 424, 424, 438, 438, 465, 465, 501, 501, 522, 522, 562, 562, 602, 602, 699, 699, 717, 717, 877, 877, 889, 889, 1009, 1009, 1016, 1016, 1101, 1101, 1136, 1136]}, "dispersion_cm-1": {"(ζ, 0, 0)": {"ζ = 0": [0, 0, 0, 81, 90, 156, 186, 190, 192, 225, 238, 240, 256, 262, 277, 285, 286, 295, 297, 309, 310, 323, 324, 333, 334, 366, 373, 382, 391, 401, 403, 413, 417, 446, 479, 490, 497, 497, 517, 532, 557, 562, 573, 578, 654, 684, 782, 786, 851, 857, 928, 960, 998, 1017, 1032, 1040, 1058, 1091, 1102, 1110], "ζ = 1/2*": [19, 73, 83, 119, 138, 142, 167, 182, 207, 223, 237, 240, 254, 263, 278, 279, 294, 296, 307, 309, 317, 320, 325, 330, 333, 374, 374, 381, 387, 401, 411, 413, 431, 450, 457, 485, 491, 505, 516, 530, 549, 557, 560, 586, 660, 691, 776, 791, 851, 855, 905, 970, 993, 1020, 1020, 1043, 1051, 1101, 1120, 1123], "ζ = 1": [-54, 68, 112, 140, 147, 162, 176, 195, 215, 224, 238, 255, 258, 265, 279, 279, 289, 296, 304, 318, 318, 322, 329, 339, 344, 354, 359, 383, 400, 408, 410, 420, 435, 448, 458, 464, 484, 508, 510, 526, 541, 542, 559, 603, 671, 685, 774, 793, 849, 855, 885, 978, 992, 1014, 1019, 1045, 1049, 1102, 1124, 1145]}, "(0, ζ, 0)": {"ζ = 0": [0, 0, 0, 80, 90, 156, 186, 192, 207, 225, 234, 240, 256, 262, 270, 285, 288, 295, 309, 310, 310, 315, 324, 333, 335, 349, 373, 382, 391, 401, 403, 416, 417, 421, 490, 497, 497, 517, 529, 532, 557, 573, 573, 590, 640, 684, 782, 786, 851, 858, 863, 928, 998, 1020, 1032, 1050, 1058, 1066, 1110, 1187], "ζ = 1/2*": [42, 93, 103, 115, 130, 139, 175, 190, 199, 205, 233, 247, 251, 266, 273, 276, 283, 304, 308, 318, 322, 325, 328, 335, 344, 359, 368, 389, 390, 399, 403, 409, 425, 434, 469, 487, 496, 504, 525, 531, 538, 562, 562, 600, 660, 687, 779, 788, 850, 857, 871, 950, 998, 1014, 1028, 1049, 1052, 1084, 1108, 1175], "ζ = 1": [-54, 68, 112, 140, 147, 162, 176, 195, 215, 224, 238, 255, 258, 265, 279, 279, 289, 296, 304, 318, 318, 322, 329, 339, 344, 354, 359, 383, 400, 408, 410, 420, 435, 448, 458, 464, 484, 508, 510, 526, 541, 542, 559, 603, 671, 685, 774, 793, 849, 855, 885, 978, 992, 1014, 1019, 1045, 1049, 1102, 1124, 1145]}, "(0, 0, ζ)": {"ζ = 0": [0, 0, 0, 81, 90, 156, 186, 190, 192, 225, 237, 240, 256, 262, 284, 285, 286, 295, 301, 309, 310, 317, 324, 333, 334, 357, 373, 382, 395, 401, 403, 413, 417, 419, 479, 490, 497, 517, 532, 557, 562, 572, 573, 599, 640, 684, 782, 786, 851, 857, 881, 928, 998, 1017, 1026, 1032, 1058, 1102, 1110, 1142], "ζ = 1/4*": [74, 81, 111, 144, 164, 169, 174, 195, 201, 214, 240, 247, 250, 259, 272, 275, 278, 293, 297, 301, 306, 318, 327, 331, 337, 344, 366, 385, 387, 403, 416, 416, 423, 446, 452, 498, 502, 506, 529, 541, 549, 575, 578, 608, 650, 689, 751, 766, 863, 869, 880, 917, 1003, 1015, 1015, 1027, 1076, 1109, 1115, 1143], "ζ = 1/2": [124, 124, 153, 153, 168, 168, 177, 177, 212, 212, 243, 243, 264, 264, 275, 275, 295, 295, 296, 296, 322, 322, 330, 330, 343, 343, 357, 357, 385, 385, 424, 424, 438, 438, 465, 465, 501, 501, 522, 522, 562, 562, 602, 602, 699, 699, 717, 717, 877, 877, 889, 889, 1009, 1009, 1016, 1016, 1101, 1101, 1136, 1136]}}, "density_of_states": {"bin_width_cm-1": 100, "percent_of_modes": [3, 10, 19, 19, 12, 11, 3, 4, 5, 3, 8, 5], "percent_imaginary": 0.1}, "mean_frequency_cm-1": null, "zero_point_energy_meV_per_atom": null, "vibrational_entropy_J_per_K_mol_atoms": null, "isochoric_heat_capacity_J_per_K_mol_atoms": null}, "structure": {"cell": {"a": 9.579, "b": 8.604, "c": 5.282, "beta": 110.29}, "sites": [["Li", "4e", 0, 0.242, 0.25], ["Cr", "4e", 0, 0.5914, 0.25], ["Si", "8f", 0.2008, 0.0916, 0.7365], ["O", "8f", 0.1161, 0.4143, 0.1477], ["O", "8f", 0.1305, 0.2614, 0.6694], ["O", "8f", 0.1425, -0.0022, 0.4515]], "relaxed_in": "r²SCAN+U (U = 1 eV on Cr)", "starting_structure": "a calculated one from the Materials Project"}, "ground_state": {"method": "r²SCAN+U", "program": "our DFT code", "energy_above_hull_meV_per_atom": 0, "magnetic_order": "antiferromagnetic", "kind_of_order_is_decided_in_this_method": false}, "notes_on_the_results": {"notes": ["There are imaginary modes at 1 of the 6 wavevectors that were calculated. The lowest calculated mode is 54i cm⁻¹ at the zone-boundary point q = (1, 0, 0). It has 85% of its kinetic energy on O. O moves furthest. So the crystal would distort at 0 K, unless zero-point motion prevents it. Heat can make such a structure stable, which harmonic phonons can't show.", "The sums over the modes don't count as values, since they need every mode to be real. With every imaginary mode taken as a real one of the same size, the sums over the zone give a mean frequency of 496 cm⁻¹, a zero-point energy of 92.2 meV per atom, and at 298 K an entropy of 13.9 and a heat capacity of 16.1 J/(K·mol of atoms). The lowest gap in the spectrum runs from 613 to 640 cm⁻¹.", "The forces are those of its calculated antiferromagnetic order at 0 K.", "The remaining notes are on the crystal's structure and ground state.", "The magnetic order is undecided, since the lowest states are too close to rank with confidence.", "The gap depends on the order: in r²SCAN+U and on the same k-points, another state, with a net moment of 3.0 μB per formula unit, has a gap that is 0.30 eV narrower."]}, "run_times": {"this_property": ["Our DFT code, r²SCAN+U single point, 139 runs (spin-polarised): from 12 s (20 atoms, 64 k-points) to 34 s (40 atoms, 32 k-points) on 16 vCPUs (AMD EPYC), summing to 57 min.", "Our DFT code, PBEsol+U single point (20 atoms, 48 k-points, spin-polarised): 18 s on 4 vCPUs (AMD EPYC).", "Our DFT code, PBEsol+U single point (20 atoms, 196 k-points, spin-polarised): 16 s on 16 vCPUs (AMD EPYC).", "Our DFT code, PBEsol+U relaxation (20 atoms, 48 k-points, spin-polarised, 6 steps): 14 s on 16 vCPUs (AMD EPYC).", "Our DFT code, PBEsol+U single point with band energies, 3 runs (20 atoms, 196 k-points, spin-polarised): from 22 s (bands at 38 k-points) to 49 s (bands at 102 k-points) on 16 vCPUs (AMD EPYC), summing to 1.7 min.", "Our DFT code, PBEsol+U DFPT permittivity and Born charges with their ground state (20 atoms, 48 k-points, further k-points of its own for the field's response, spin-polarised): 39 s on 16 vCPUs (AMD EPYC).", "phonopy, phonon spectrum and thermal properties from given force constants (20 atoms): 7 s on 4 vCPUs (AMD EPYC).", "phonopy, phonon density of states from given force constants (20 atoms): 4 s on 4 vCPUs (AMD EPYC).", "phonopy, phonon dispersion from given force constants (20 atoms): 2 s on 4 vCPUs (AMD EPYC).", "Together these used 16 vCPU-hours."]}}